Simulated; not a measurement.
{"formula": "CsPrMo2O8", "space_group": "Pccm", "property": "relaxed structure and formation energy", "method": {"name": "r²SCAN", "program": "our DFT code", "known_error": "On compounds of trivalent lanthanides with 4f in the core in our tests, it missed measured volumes by 1.5% and five formation enthalpies by 0.1 eV per atom on average. Its competing phases and elements may have used any of our builds. Put on one zero, their energies agreed within 0.13 meV per atom in nine of ten, but about one magnetic run in fifty ended in another state."}, "notes": ["A learned potential took the relaxation's first steps, and DFT finished it. No distortion of lower symmetry was looked for, except any that an order of spins or orbitals brings, so the crystal may be unstable against one.", "The hull is built from a list of measured and predicted phases of these elements, in the same method. Most of those were relaxed by a learned potential and then loosely by DFT, which in a few left the potential's cell as it was.", "A label such as O1 counts that element's sites, in the structure's order.", "The formation energy is relative to bcc Cs, double hcp Pr, bcc Mo and O₂ molecules.", "Pr is calculated as trivalent, with its 4f electrons held in the core, so their moment and levels are left out. Its PAW file is pslibrary's, regenerated with an added f projector that was set by agreement with VASP.", "Holding 4f in the core leaves false steps in formation energy from one lanthanide to the next. In our tests against measurement, and relative to La₂O₃, the sesquioxides in plain r²SCAN are bound too weakly by 0.4 eV for each Pr, 0.25 for Nd and 0.1 for Sm, and too strongly by up to 0.1 for Tb to Er and 0.2 for Tm. Gd's and Lu's, with 4f in the valence, are 0.15 and 0.2 too weak on that scale. The steps are smaller in alloys. The energy above the hull mostly cancels these steps. A frozen 4f shell overstates the lanthanides' contraction. In our r²SCAN tests against measured cells, insulators' volumes were typically 2% too large with Pr or Nd and 1 to 2% too small with Dy to Tm, against 0.5% too large with Y, La or Lu. Pr's filled 4f level can really lie above the anions' bands, and narrow the gap greatly. Pr₂O₃'s measured optical gap is 3.9 eV (quoted by Boust et al., arXiv:2110.00400), while in our test HSE06 gave 5.3 with Pr's 4f shell frozen.", "The gap in r²SCAN is usually too narrow, unless a real 4f level lies inside it."], "caution": "Some of these results are doubtful; see the notes after them.", "structure": {"cell": {"a": 5.139, "b": 9.659, "c": 8.322}, "sites": [["Cs", "2e", 0, 0, 0.25], ["Pr", "2g", 0, 0.5, 0.25], ["Mo", "4q", 0.4814, 0.2991, 0], ["O", "4q", 0.2581, 0.5711, 0], ["O", "4q", 0.376, 0.862, 0], ["O", "8r", 0.27, 0.3075, 0.1687]], "relaxed_in": "r²SCAN", "before_relaxation": {"source": "a measured one from the Crystallography Open Database", "space_group": "Pccm", "cell": {"a": 5.14, "b": 9.56, "c": 8.26}, "sites": [["Cs", "2e", 0, 0, 0.25], ["Pr", "2g", 0, 0.5, 0.25], ["Mo", "4q", 0.4816, 0.2996, 0], ["O", "4q", 0.258, 0.5697, 0], ["O", "4q", 0.3652, 0.8693, 0], ["O", "8r", 0.2617, 0.3057, 0.1714]]}}, "values": {"formation_energy_eV_per_atom": -2.613, "energy_above_hull_meV_per_atom": 0, "band_gap_eV": 4.05, "gap_is_direct": true, "least_direct_gap_eV": 4.05, "density_g_per_cm3": 4.77, "volume_Å3_per_atom": 17.21, "magnetic_order_without_4f_moments": "none", "dimensions_of_bonding": 3, "is_polar": false, "nearest_neighbours_Å": {"Mo–O": 1.72, "Pr–O": 2.42, "Cs–O": 3.14}, "neighbours": {"Cs": "8 O (4 at 3.14 and 4 at 3.35 Å)", "Pr": "8 O (4 at 2.42 and 4 at 2.56 Å) [PrO₈ square antiprism]", "Mo": "4 O (1 at 1.72, 2 at 1.78 and 1 at 1.83 Å) [MoO₄ tetrahedron, angles 104 to 114°]", "O1": "1 Mo at 1.83 Å and 2 Pr at 2.56 Å", "O2": "1 Mo at 1.72 Å and 2 Cs at 3.14 Å", "O3": "1 Mo at 1.78 Å, 1 Pr at 2.42 Å and 1 Cs at 3.35 Å"}, "shortest_distances_of_other_pairs_Å": {"Pr–Mo": 3.77, "Mo–Mo": 3.89}, "lowest_mixture_of_other_formulas": [{"formula": "Cs3PrMo3O12", "space_group": "Pnma", "share_of_atoms": 0.528, "formation_energy_eV_per_atom": -2.491, "structure_is_from": "the Materials Project"}, {"formula": "Pr2Mo3O12", "space_group": "C2/c", "share_of_atoms": 0.472, "formation_energy_eV_per_atom": -2.698, "structure_is_from": "the Materials Project"}], "energy_above_that_mixture_meV_per_atom": -24}, "measured": ["Measured at an unlisted temperature: a = 5.140 Å, b = 9.560 Å and c = 8.260 Å (Kristallografiya 17, 284, 1972; COD 1526676). The relaxed volume is 1.8% larger. In the measured cell, the relaxed fractional coordinates put every atom within 0.09 Å of its measured place.", "Measured: volume 16.91 Å³/atom (diffraction)."], "notes_on_the_results": {"notes": ["In a separate calculation of its elastic constants at 0 K, a strain lowered the structure's energy, so it came out mechanically unstable. These values are for it undistorted.", "Through its 8 O, Pr shares edges with 2 Pr, and corners with 8 Mo. Through its 4 O, Mo shares corners with 4 Pr. That count leaves out Cs.", "Another structure of this formula, one built by analogy with a form of CsNdMo₂O₈, in space group P2/c, is level with the crystal, and has nearly the same volume.", "The relaxed crystal is itself among the listed phases, one from the Materials Project, and the Materials Project or the COD lists a sample in its space group.", "No moments survive from a start with parallel spins.", "The band gap is direct, at the zone-boundary point k = (0, 0.5, 0). Here k is in the reciprocal axes of the conventional cell."]}, "run_times": {"relaxation_and_ground_state": ["The learned potential PET-OMat, first guess at the structure, which DFT may not use (24 atoms): 10 s on 4 vCPUs (AMD EPYC).", "Our DFT code, r²SCAN single point (24 atoms, 24 k-points, spin-polarised): 20 s on 4 vCPUs (AMD EPYC).", "Our DFT code, r²SCAN single point (24 atoms, 108 k-points): 11 s on 16 vCPUs (AMD EPYC).", "Our DFT code, r²SCAN relaxation (24 atoms, 24 k-points, 6 steps): 14 s on 16 vCPUs (AMD EPYC).", "Our DFT code, r²SCAN single point with band energies (24 atoms, 24 k-points, bands at 55 k-points): 17 s on 16 vCPUs (AMD EPYC).", "Our DFT code, r²SCAN single point with band energies (24 atoms, 24 k-points, bands at 17 k-points): 20 s on 4 vCPUs (AMD EPYC).", "Together these used 15 vCPU-minutes."]}}